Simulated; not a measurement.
{"formula": "Eu2AtBr3", "space_group": "P6_3mc", "property": "relaxed structure and formation energy", "method": {"name": "r²SCAN+rVV10", "program": "our DFT code", "known_error": "On layered crystals in our tests, it missed measured formation enthalpies by 0.08 eV per atom and volumes by 1.9% on average."}, "notes": ["DFT took every step of the relaxation. No distortion of lower symmetry was looked for, except any that an order of spins or orbitals brings, so the crystal may be unstable against one.", "The values with spin–orbit coupling rest on a further run, with no atom moved and the spins started along c. All the others leave it out. In our tests on six compounds, our DFT code and VASP differed by 0.01 eV per atom on average in the coupling's effect on the formation energy.", "The hull is built from a list of measured and predicted phases of these elements, in the same method. Most of those were relaxed by a learned potential and then loosely by DFT, which in a few left the potential's cell as it was.", "A label such as Eu1 counts that element's sites, in the structure's order.", "Our list of phases has no other structure of this formula, so none was compared.", "Nearly all the compounds of At from which the hull is built are copies of like elements' compounds, so a missing competing phase is likelier than usual.", "r²SCAN can make the volume of a compound of divalent Eu 5% too small. Spin–orbit coupling, left out unless a result names it, is strong in At. In our r²SCAN tests it raised four astatides' formation energies by 0.2 eV per At atom, lowered KAtF₄'s by as much, and narrowed the astatides' gaps by up to 0.9 eV.", "Astatine has no stable isotope, so this crystal is radioactive.", "With spin–orbit coupling a gap in r²SCAN+rVV10 is usually too narrow, so it needn't be nearer the real one than the gap without.", "r²SCAN+rVV10 can choose the wrong magnetic order, or give one to a crystal that really has none."], "caution": "Some of these results are doubtful; see the notes after them.", "values": {"formation_energy_eV_per_atom": -2.093, "energy_above_hull_meV_per_atom": 62, "band_gap_eV": 1.07, "gap_is_direct": false, "least_direct_gap_eV": 1.12, "density_g_per_cm3": 5.53, "volume_Å3_per_atom": 37.73, "magnetic_order": "ferromagnetic", "kind_of_order_is_decided_in_this_method": false, "net_moment_μB_per_formula_unit": 14.0, "formation_energy_with_spin_orbit_eV_per_atom": -2.049, "band_gap_with_spin_orbit_eV": 0.82, "dimensions_of_bonding": 2, "is_polar": true, "nearest_neighbours_Å": {"Eu–Br": 3.01, "Eu–At": 3.32}, "neighbours": {"Eu1": "3 Br at 3.01 Å and 3 At at 3.32 Å [EuBr₃At₃ octahedron, angles 86 to 98°]", "Eu2": "6 Br (3 at 3.03 and 3 at 3.04 Å) [EuBr₆ octahedron, angles 83 to 97°]", "At": "3 Eu at 3.32 Å", "Br1": "3 Eu at 3.03 Å", "Br2": "3 Eu at 3.01 Å", "Br3": "3 Eu at 3.04 Å"}, "lowest_mixture_of_other_formulas": [{"formula": "EuBr2", "space_group": "P4/n", "share_of_atoms": 0.5, "formation_energy_eV_per_atom": -2.329, "structure_is_from": "the Materials Project"}, {"formula": "EuAtBr", "space_group": "Pnma", "share_of_atoms": 0.5, "formation_energy_eV_per_atom": -1.981, "structure_is_by_analogy": true}], "energy_above_that_mixture_meV_per_atom": 62}, "structure": {"cell": {"a": 4.537, "c": 25.394}, "sites": [["Eu", "2b", "1/3", "2/3", 0], ["Eu", "2b", "1/3", "2/3", 0.2668], ["At", "2b", "1/3", "2/3", 0.5802], ["Br", "2a", 0, 0, 0.2069], ["Br", "2a", 0, 0, 0.4414], ["Br", "2b", "1/3", "2/3", 0.8276]], "relaxed_in": "r²SCAN+rVV10", "before_relaxation": {"source": "a guess, made by putting other elements into another crystal's structure, with its cell estimated from like compounds, by learned potentials and a fit to DFT's volumes", "space_group": "P6_3mc", "cell": {"a": 4.599, "c": 26.301}, "sites": [["Eu", "2b", "1/3", "2/3", 0], ["Eu", "2b", "1/3", "2/3", 0.2709], ["At", "2b", "1/3", "2/3", 0.5703], ["Br", "2a", 0, 0, 0.2136], ["Br", "2a", 0, 0, 0.4438], ["Br", "2b", "1/3", "2/3", 0.8282]]}}, "notes_on_the_results": {"notes": ["The lowest orders that were compared lie within 1 meV per magnetic atom of each other, so in this method the crystal would order only below about 10 K, if at all, unless other pairs of spins couple more strongly.", "Through its 3 Br, Eu1 shares corners with 6 Eu (Eu–Br–Eu 98°). Through its 6 Br, Eu2 shares edges with 6 Eu. That count leaves out At.", "The strongest bonds, judged by their lengths, form layers, and the shortest contact between those is Br–Br at 3.90 Å.", "The formation energy is relative to distorted bcc Eu (antiferromagnetic in r²SCAN+rVV10), solid At₂ (a calculated form, as the solid has never been made) and solid Br₂.", "The magnetic order is undecided, since the lowest states are too close to rank with confidence.", "The gap depends on the order: in r²SCAN+rVV10 and on the same k-points, another state, with opposed spins and no net moment, has a gap that is 0.05 eV wider.", "The band gap is indirect, from Γ to M. Both edges of the gap belong to the majority spin. The least direct gap within one spin lies at M. r²SCAN puts europium's filled 4f states too high, so the real gap may be much wider than r²SCAN's.", "Spin–orbit coupling changes the gap by at most a third, and on average narrows the direct gaps by under a third of the least one, so the bands are taken not to be inverted by it."]}, "run_times": {"relaxation_and_ground_state": ["Our DFT code, r²SCAN+rVV10 single point, 8 runs (12 atoms, spin-polarised): from 59 s (25 k-points, light settings) to 2.2 min (25 k-points) on 4 vCPUs (Intel Xeon), summing to 11 min.", "Our DFT code, r²SCAN+rVV10 single point, 4 runs (24 atoms, 18 k-points, spin-polarised, light settings): 99 s to 2.0 min each on 16 vCPUs (Intel Xeon), summing to 7.4 min.", "Our DFT code, r²SCAN+rVV10 relaxation, 5 runs (12 atoms, spin-polarised): from 92 s (128 k-points, 2 steps) to 5.7 min (25 k-points, 18 steps) on 16 vCPUs (Intel Xeon), summing to 13 min.", "Our DFT code, r²SCAN+rVV10 single point with band energies, 3 runs (12 atoms, 128 k-points, spin-polarised): from 88 s to 2.2 min (both of those: bands at 19 k-points) on 16 vCPUs (Intel Xeon), summing to 5.3 min.", "Our DFT code, r²SCAN+rVV10 single point with band energies (12 atoms, 25 k-points, bands at 9 k-points, spin-polarised): 2.6 min on 4 vCPUs (Intel Xeon).", "Our DFT code, r²SCAN+rVV10+SOC single point with band energies, 2 runs (12 atoms, 25 k-points): 5.7 min (bands at 9 k-points) and 16 min (with a search for the band edges over many further k-points) on 16 vCPUs (Intel Xeon).", "Together these used 13 vCPU-hours."]}}